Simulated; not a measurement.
{"material": "amorphous SiO₂/largely crystalline HfO₂ with an oxide layer of 75% Sr and 25% Lu", "family": "dipole layers between amorphous silica and largely crystalline hafnia", "design": {"dopant": "Sr", "codopant": "Lu", "share": 25}, "added_cations_1e14_per_cm2": {"Lu": 1.81, "Sr": 5.44}, "method": "Learned potentials made this structure. NEP89 quenched the two films, and PET-MAD relaxed them, and then, with every mass set to 25 u, melted the middle of the stack at 5000 K, held it at 3200 K for 4.5 ps, cooled it to 1400 K in 9 ps and then to 100 K, and relaxed it. r²SCAN at 500 eV (PAW, Γ point, dipole correction) then relaxed it for up to 12 steps, towards 0.12 eV/Å. Atoms tagged 0 stayed where the potentials put them, and those tagged 2 moved as one body. The undoped stacks' and crystalline oxides' values were calculated beforehand in the DFT code, with the same PAW files. A threshold shift is the vacuum step of a blank, which is the same stack with a layer of HfO₂, less this stack's.", "check_against_measurements": "This method missed its check: for six elements, differences between mean shifts were 0.32 V off, where 0.25 was allowed and predicting no change gives 0.44. That supports a large change's direction, and not its size. The other quantities are unchecked. No measured shift was compared for Lu. Measured with Sr alone, in other stacks: the most negative of five caps of unknown dose (Kirsch et al., Applied Physics Letters, 2008), whose shifts were 0.25 to 0.6 V in size (Sivasubramani et al., VLSI Symposium 2007).", "limits": "There is no silicon channel, gate metal or fixed charge, and the layer was put at the interface by hand. The potentials have no explicit long-range electrostatics. PET-MAD's energies favour large dipoles more than r²SCAN's do, so it probably exaggerates differences between layers. The slab's free faces can set its gap. The melt's height is fixed by an assumed volume for each oxide, which the added thickness mostly repeats.", "note": "This is one small glass. Its step scatters from glass to glass by 0.6 to 1.2 V, depending on the layer, so only the mean of many is a prediction. A state's shares are as the DFT code divides it among the atoms, and another division would give other shares.", "zero_of_the_shifts": "The blank only adds HfO₂ to HfO₂, which should shift nothing, yet its vacuum step lies 0.26 ± 0.05 V from that of the stack with no layer, for an unknown cause. So the zero of these shifts is unsure by about that much, and those from the blank were mostly more negative than the measured ones.", "threshold_shift_of_all_cells_V": {"mean": -1.041, "standard_error": 0.085, "cells": 128, "mean_from_the_stack_with_no_layer": -0.776}, "r2SCAN": {"vacuum_step_hafnia_less_silica_eV": -0.536, "slab_gap_eV": 4.103, "highest_filled_state_shares": {"O": 0.95, "Si": 0.02, "Hf": 0.0, "Sr": 0.01, "Lu": 0.02}, "lowest_empty_state_shares": {"O": 0.4, "Si": 0.0, "Hf": 0.6, "Sr": 0.0, "Lu": 0.0}, "threshold_shift_V": -1.104, "largest_force_left_eV_per_angstrom": 0.107, "dopants": {"Lu": {"effective_coordination_number": 5.43, "oxygen_bond_angstrom": 2.225, "share_of_its_oxygens_on_Si": 0.55, "share_of_its_oxygens_on_Hf": 0.55}, "Sr": {"effective_coordination_number": 4.99, "oxygen_bond_angstrom": 2.519, "share_of_its_oxygens_on_Si": 0.68, "share_of_its_oxygens_on_Hf": 0.36}}, "Si_O_Si_bridges": 41, "oxygens_on_one_Si": 14, "O_O_bonds": 0}, "HSE06_on_that_structure": {"vacuum_step_hafnia_less_silica_eV": -0.637, "slab_gap_eV": 5.158}, "structure_from_the_learned_potentials": {"cell_angstrom": [10.5, 10.5, 29.0], "elements": "O O Si O Si O Si O O O O Si O Si O O Si O O O O O O Si O O O O Si O O O Si Si Si O O Si O O Si O Si O O Si Si O O Si O Si Si O Si Si O O O O O O O O O O O Si O O Si Si O O Hf Hf O O O Hf Hf O O O O Hf Hf O Hf O Hf Hf O O O O O O O Hf Hf O O O O O O O O O Hf Hf O O O Hf Hf O O Hf O Hf O O O O Hf O Hf Hf O Hf Hf O O O O O Hf O Hf O O O O Sr Sr O O O Lu O O O Lu Sr O Sr O Sr Sr", "tags": "00001100111011010101000000110000100001011011001110101111010001100100101011122122111212212221211121221111211112211212122221222111222112221212122111111111111111111", "positions_angstrom": [[2.664, 7.051, 7.63], [5.564, 3.476, 8.102], [6.219, 0.589, 7.132], [2.446, 10.055, 9.042], [4.244, 4.062, 12.017], [0.364, 9.467, 10.463], [6.163, 3.412, 6.601], [1.375, 8.033, 5.598], [6.537, 10.402, 12.834], [6.723, 6.367, 10.208], [8.849, 9.496, 12.068], [8.824, 4.387, 7.419], [4.831, 5.633, 12.015], [0.904, 7.994, 14.811], [7.292, 1.156, 8.244], [7.598, 5.163, 17.66], [5.41, 6.345, 6.108], [4.218, 7.099, 9.952], [6.736, 7.254, 5.798], [1.696, 7.504, 9.837], [0.376, 8.959, 7.849], [8.032, 5.595, 8.099], [9.531, 3.603, 8.66], [0.558, 3.048, 8.682], [3.46, 4.846, 8.68], [6.916, 9.828, 6.397], [4.766, 3.433, 13.38], [6.043, 10.271, 10.265], [0.179, 8.973, 6.251], [4.008, 6.889, 5.414], [3.392, 2.081, 8.702], [5.607, 4.732, 5.784], [1.22, 3.145, 11.974], [7.649, 8.38, 6.589], [3.836, 6.4, 8.557], [9.908, 4.815, 6.279], [5.872, 1.86, 6.135], [9.313, 9.031, 10.575], [5.21, 6.528, 7.706], [2.583, 4.142, 12.002], [8.067, 0.423, 12.455], [7.77, 8.082, 8.2], [5.379, 6.798, 11.031], [9.085, 7.403, 10.232], [9.162, 8.438, 5.952], [3.307, 0.58, 8.079], [7.876, 6.818, 9.178], [8.568, 9.937, 9.506], [1.303, 1.721, 12.663], [0.934, 4.253, 6.173], [0.599, 6.978, 13.534], [4.21, 3.451, 8.966], [7.402, 0.513, 9.747], [4.015, 10.202, 12.1], [1.314, 8.885, 9.194], [5.461, 9.77, 11.731], [0.987, 2.714, 5.552], [4.64, 3.428, 10.552], [1.383, 4.032, 7.703], [1.86, 5.415, 5.54], [4.829, 0.07, 7.828], [0.96, 3.125, 10.274], [7.928, 1.334, 11.073], [2.594, 0.757, 6.624], [7.766, 3.491, 6.62], [8.534, 1.172, 13.753], [0.278, 0.039, 5.744], [2.464, 6.873, 6.01], [9.064, 3.615, 15.797], [0.528, 1.597, 7.933], [7.868, 4.669, 16.06], [1.073, 1.298, 6.403], [4.808, 8.782, 17.98], [2.38, 6.995, 19.738], [8.846, 5.246, 19.455], [2.549, 8.747, 23.166], [1.079, 8.75, 21.772], [2.256, 5.384, 17.841], [9.05, 8.758, 21.565], [2.551, 1.745, 23.165], [8.758, 8.746, 19.415], [10.22, 0.038, 19.899], [7.665, 3.512, 19.64], [1.404, 10.498, 23.586], [6.405, 3.872, 15.981], [2.55, 5.243, 23.163], [10.467, 3.496, 22.05], [2.06, 0.485, 16.547], [7.804, 5.249, 23.15], [3.848, 6.996, 23.535], [5.213, 6.998, 22.06], [3.694, 1.732, 19.523], [3.847, 10.496, 23.541], [5.596, 10.437, 16.087], [10.195, 5.301, 17.934], [4.993, 0.006, 19.888], [9.05, 1.748, 21.568], [4.897, 1.838, 17.937], [1.082, 5.246, 21.767], [5.211, 10.497, 22.062], [3.545, 5.242, 19.421], [2.459, 8.55, 14.681], [8.357, 5.93, 15.156], [4.895, 6.995, 19.856], [3.796, 8.751, 21.58], [7.723, 0.004, 19.582], [10.188, 6.986, 19.894], [4.929, 3.497, 19.942], [5.81, 7.024, 16.092], [6.326, 8.749, 21.766], [5.214, 3.496, 22.059], [0.91, 3.681, 17.837], [10.196, 3.508, 19.848], [6.328, 1.746, 21.773], [2.447, 3.267, 19.154], [10.469, 6.998, 22.048], [3.518, 8.694, 19.512], [9.101, 7.001, 23.518], [6.657, 10.495, 23.584], [7.803, 8.749, 23.151], [9.054, 5.25, 21.565], [6.11, 7.073, 18.033], [1.403, 3.498, 23.586], [9.099, 0.0, 23.528], [3.8, 1.744, 21.579], [2.246, 8.638, 17.806], [0.96, 10.385, 18.109], [7.396, 8.781, 17.729], [7.805, 1.746, 23.156], [10.465, 0.0, 22.053], [3.848, 3.493, 23.535], [6.218, 0.044, 18.063], [8.91, 1.746, 19.382], [6.328, 5.249, 21.765], [6.658, 3.501, 23.581], [1.406, 6.995, 23.581], [4.969, 5.178, 17.982], [9.098, 3.499, 23.521], [0.957, 6.995, 18.172], [3.8, 5.244, 21.579], [6.233, 3.443, 18.214], [1.082, 1.749, 21.77], [6.659, 6.999, 23.579], [7.663, 6.959, 19.499], [5.724, 8.141, 11.851], [1.81, 9.917, 12.504], [0.075, 1.576, 15.045], [1.24, 3.713, 15.891], [10.426, 1.725, 17.864], [7.453, 1.753, 17.808], [10.449, 5.106, 14.791], [2.45, 0.093, 19.465], [0.755, 6.901, 16.043], [10.179, 8.765, 17.963], [3.574, 9.53, 16.199], [6.2, 1.818, 14.606], [10.378, 9.242, 14.847], [4.357, 5.218, 15.469], [0.158, 4.115, 12.757], [7.819, 8.348, 15.26], [0.736, 6.071, 11.34]]}, "structure_after_r2SCAN": {"cell_angstrom": [10.5, 10.5, 29.0], "elements": "O O Si O Si O Si O O O O Si O Si O O Si O O O O O O Si O O O O Si O O O Si Si Si O O Si O O Si O Si O O Si Si O O Si O Si Si O Si Si O O O O O O O O O O O Si O O Si Si O O Hf Hf O O O Hf Hf O O O O Hf Hf O Hf O Hf Hf O O O O O O O Hf Hf O O O O O O O O O Hf Hf O O O Hf Hf O O Hf O Hf O O O O Hf O Hf Hf O Hf Hf O O O O O Hf O Hf O O O O Sr Sr O O O Lu O O O Lu Sr O Sr O Sr Sr", "tags": "00001100111011010101000000110000100001011011001110101111010001100100101011122122111212212221211121221111211112211212122221222111222112221212122111111111111111111", "positions_angstrom": [[2.664, 7.051, 7.63], [5.564, 3.476, 8.102], [6.219, 0.589, 7.132], [2.446, 10.055, 9.042], [4.261, 4.071, 11.959], [0.405, 9.435, 10.437], [6.163, 3.412, 6.601], [1.375, 8.033, 5.598], [6.622, 10.385, 12.76], [6.735, 6.384, 10.215], [8.834, 9.439, 11.98], [8.824, 4.387, 7.419], [4.867, 5.629, 12.007], [1.163, 7.991, 14.372], [7.292, 1.156, 8.244], [7.787, 5.346, 17.188], [5.41, 6.345, 6.108], [4.241, 7.105, 9.943], [6.736, 7.254, 5.798], [1.734, 7.491, 9.784], [0.376, 8.959, 7.849], [8.032, 5.595, 8.099], [9.531, 3.603, 8.66], [0.558, 3.048, 8.682], [3.46, 4.846, 8.68], [6.916, 9.828, 6.397], [4.739, 3.418, 13.309], [6.183, 10.13, 10.194], [0.179, 8.973, 6.251], [4.008, 6.889, 5.414], [3.392, 2.081, 8.702], [5.607, 4.732, 5.784], [1.304, 3.16, 11.882], [7.649, 8.38, 6.589], [3.836, 6.4, 8.557], [9.908, 4.815, 6.279], [5.872, 1.86, 6.135], [9.36, 9.007, 10.508], [5.21, 6.528, 7.706], [2.619, 4.196, 11.887], [8.136, 0.405, 12.363], [7.77, 8.082, 8.2], [5.388, 6.808, 11.036], [9.108, 7.389, 10.168], [9.162, 8.438, 5.952], [3.307, 0.58, 8.079], [7.868, 6.817, 9.167], [8.696, 9.953, 9.414], [1.447, 1.729, 12.512], [0.934, 4.253, 6.173], [0.748, 6.962, 13.149], [4.21, 3.451, 8.966], [7.482, 0.465, 9.694], [4.137, 10.338, 11.959], [1.337, 8.873, 9.169], [5.541, 9.767, 11.669], [0.987, 2.714, 5.552], [4.693, 3.426, 10.521], [1.383, 4.032, 7.703], [1.86, 5.415, 5.54], [4.829, 0.07, 7.828], [1.017, 3.132, 10.215], [7.986, 1.32, 10.997], [2.594, 0.757, 6.624], [7.766, 3.491, 6.62], [8.642, 1.132, 13.646], [0.278, 0.039, 5.744], [2.464, 6.873, 6.01], [9.177, 3.751, 15.405], [0.528, 1.597, 7.933], [7.996, 4.829, 15.591], [1.073, 1.298, 6.403], [5.083, 8.891, 17.557], [2.641, 7.06, 19.27], [9.082, 5.353, 18.952], [2.827, 8.834, 22.65], [1.357, 8.837, 21.256], [2.507, 5.456, 17.357], [9.328, 8.845, 21.049], [2.829, 1.832, 22.649], [9.041, 8.826, 18.906], [10.503, 0.12, 19.383], [7.95, 3.606, 19.106], [1.682, 10.585, 23.07], [6.547, 4.037, 15.554], [2.828, 5.33, 22.647], [10.745, 3.583, 21.534], [2.394, 0.48, 16.032], [8.082, 5.335, 22.634], [4.126, 7.082, 23.02], [5.491, 7.084, 21.544], [3.98, 1.801, 19.007], [4.125, 10.583, 23.025], [5.908, 10.394, 15.631], [10.428, 5.383, 17.434], [5.282, 0.129, 19.394], [9.328, 1.834, 21.052], [5.161, 1.92, 17.39], [1.36, 5.332, 21.251], [5.489, 10.584, 21.547], [3.797, 5.312, 18.94], [2.766, 8.381, 14.244], [8.468, 6.076, 14.678], [5.159, 7.077, 19.36], [4.074, 8.838, 21.064], [8.007, 0.082, 19.078], [10.448, 7.073, 19.392], [5.216, 3.558, 19.431], [5.865, 7.198, 15.652], [6.603, 8.835, 21.251], [5.492, 3.583, 21.544], [1.164, 3.766, 17.426], [10.473, 3.586, 19.33], [6.606, 1.832, 21.257], [2.736, 3.348, 18.682], [10.747, 7.084, 21.533], [3.763, 8.761, 19.034], [9.378, 7.087, 23.002], [6.935, 10.582, 23.069], [8.081, 8.835, 22.636], [9.331, 5.336, 21.049], [6.354, 7.15, 17.573], [1.681, 3.584, 23.071], [9.377, 0.087, 23.012], [4.077, 1.831, 21.063], [2.526, 8.672, 17.317], [1.264, 10.44, 17.586], [7.669, 8.833, 17.242], [8.083, 1.833, 22.64], [10.743, 0.087, 21.537], [4.126, 3.58, 23.02], [6.493, 0.099, 17.599], [9.187, 1.816, 18.862], [6.606, 5.335, 21.25], [6.936, 3.588, 23.065], [1.684, 7.081, 23.065], [5.204, 5.265, 17.519], [9.376, 3.586, 23.005], [1.211, 7.072, 17.707], [4.077, 5.33, 21.064], [6.481, 3.525, 17.723], [1.359, 1.835, 21.255], [6.937, 7.086, 23.064], [7.92, 7.06, 19.053], [5.712, 8.138, 11.883], [1.94, 9.945, 12.319], [0.244, 1.666, 14.73], [1.429, 3.778, 15.48], [10.714, 1.782, 17.361], [7.71, 1.825, 17.304], [10.592, 5.198, 14.502], [2.734, 0.171, 18.949], [0.961, 6.965, 15.631], [10.465, 8.847, 17.464], [3.896, 9.46, 15.704], [6.307, 1.915, 14.408], [10.789, 9.342, 14.333], [4.388, 5.344, 15.108], [0.182, 4.074, 12.598], [7.791, 8.499, 14.716], [0.656, 5.953, 11.058]]}, "run_times": ["melt and quench of 2 cells with the learned potential PET-MAD, 64 runs (161 atoms): 2,335 to 5,266 s each on 4 vCPUs (AMD EPYC, Intel Xeon).", "r²SCAN relaxation, 128 runs (161 atoms): 110 to 1,275 s each on 16 vCPUs (AMD EPYC, Intel Xeon).", "HSE06 single point, 4 runs (161 atoms): 382 to 676 s each on 16 vCPUs (AMD EPYC)."]}